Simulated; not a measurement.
{"formula": "TiTaNb6", "space_group": "Amm2", "property": "magnetic moments under pressure", "method": {"name": "r²SCAN, from cells of slightly less and more volume with the shape and atoms relaxed, at 0 K", "program": "dft", "known_error": "In our tests of r²SCAN on three strongly magnetic metals, the net moment's fall with pressure was within 12% of the measured one in two of them, but three times too small in YFe₂, and in 29 crystals whose d ln m/d ln V was 1 or more, another meta-GGA found no magnetic order in half, and typically differed by a factor of two in the rest."}, "notes": ["The values leave out spin–orbit coupling."], "caution": "The crystal's structure or ground state is in some doubt; see the notes after the results.", "values": {"log_moment_slope_with_log_volume": 12.4, "hydrostatic_bulk_modulus_GPa": 168}, "structure": {"cell": {"a": 4.612, "b": 6.613, "c": 9.396}, "sites": [["Ti", "2a", 0, 0, 0], ["Ta", "2b", 0.5, 0, 0.2356], ["Nb", "2a", 0, 0, 0.4906], ["Nb", "2b", 0.5, 0, 0.7494], ["Nb", "4d", 0, 0.2461, 0.7439], ["Nb", "4e", 0.5, 0.2436, 0.4929]], "relaxed_in": "r²SCAN", "starting_structure": "a calculated one from the Alexandria database"}, "ground_state": {"method": "r²SCAN", "program": "dft", "energy_above_hull_meV_per_atom": 16, "magnetic_order": "ferromagnetic", "kind_of_order_is_decided_in_this_method": false}, "notes_on_the_results": {"notes": ["With 2% less and more volume (steps of 0.02 in ln V), and the shape and atoms relaxed, in the same magnetic order, the pressure changes by +3.49 and −3.24 GPa, which is a bulk modulus of 168 GPa. Each 1% of volume changes a by 0.32%, b by 0.32% and c by 0.35%.", "The integral of the spin density's size, which is 0.11 μB per atom, changes by −24.62% when squeezed and by +24.86% when stretched, so d ln m/d ln V is 12.37. The net moment changes by −0.145 and +0.128 μB per formula unit.", "The remaining notes are on the crystal's structure and ground state.", "The magnetic order is undecided, since the lowest states are too close to rank with confidence. DFT often gives a metal weak moments that the real one lacks, so this one's may not be real."]}, "run_times": {"this_property": ["r²SCAN relaxation in a fixed cell, 8 runs (8 atoms, 648 k-points, spin-polarised): from 26 s (1 step) to 77 s (4 steps) on 16 vCPUs (AMD EPYC), summing to 7.0 min."]}}